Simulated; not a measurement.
{"formula": "CaAuSi", "space_group": "P-6m2", "property": "electric field gradients and quadrupole couplings", "method": {"name": "r²SCAN", "program": "dft", "known_error": "These runs use's own PAW data, which differ from the ground state's."}, "notes": ["The gradients are for atoms at rest. Vzz is the tensor's principal value of largest size. A coupling is the size of eQVzz/h, for the isotope's tabulated quadrupole moment Q (Stone, IAEA, INDC(NDS)-0833, 2021).", "Spin–orbit coupling is left out, which can move the gradients at and beside Au. In our tests it moved some heavy elements' by next to nothing, and Bi's in Bi₂Se₃ by over half."], "caution": "Some of these results are doubtful; see the notes after them.", "structure": {"cell": {"a": 4.249, "c": 4.189}, "sites": [["Ca", "1a", 0, 0, 0], ["Au", "1d", "1/3", "2/3", 0.5], ["Si", "1f", "2/3", "1/3", 0.5]], "relaxed_in": "r²SCAN", "starting_structure": "a calculated one from the Materials Project"}, "values": {"sites": {"Ca": {"Vzz_1e21_V_per_m2": -0.87, "asymmetry": 0.0, "isotope": "43Ca", "quadrupole_coupling_size_MHz": 0.858, "highest_NQR_line_MHz": 0.184}, "Au": {"Vzz_1e21_V_per_m2": 42.4, "asymmetry": 0.0, "Vzz_axis": "along c", "isotope": "197Au", "quadrupole_coupling_size_MHz": 561, "highest_NQR_line_MHz": 281}, "Si": {"Vzz_1e21_V_per_m2": 1.81, "asymmetry": 0.0}}}, "ground_state": {"method": "r²SCAN", "program": "dft", "energy_above_hull_meV_per_atom": 30, "magnetic_order": "none"}, "notes_on_the_results": {"notes": ["By Löwdin's projections in the DFT code, Au's d orbitals hold 9.56 electrons, and dxy + dx²−y² − (dxz + dyz)/2 − dz² is −0.09, with z along the axis of Vzz. These counts move charge from anions to cations, so they compare only between sites with like neighbours, and to about 0.03 electron. A positive imbalance makes Vzz more positive, but uneven p orbitals, which aren't counted, often outweigh it.", "The gradient at Au is less sure than the known error says. Those of linear gold(I) were 11 to 38% too small, and those of square-planar gold(III) up to 1.9 mm/s off, most of all where the measured one is near zero.", "At Ca and Si, a coarser mesh of k-points may change the gradient by up to a quarter, or by 0.04 × 10²¹ V/m² where it is small.", "The remaining notes are on the crystal's structure and ground state.", "The crystal lies 30 meV per atom above another structure of this formula, one from OQMD in space group Imm2."]}, "run_times": {"this_property": ["r²SCAN single point with electric field gradients (3 atoms, 18,252 k-points): 2.0 min on 4 vCPUs (Intel Xeon).", "r²SCAN single point with electric field gradients on a coarser k-mesh as a check (3 atoms, 7,220 k-points): 13 s on 4 vCPUs (Intel Xeon).", "r²SCAN single point (3 atoms, 16×16×16 k-mesh): 17 s on 4 vCPUs (AMD EPYC).", "Together these used 10 vCPU-minutes."]}}